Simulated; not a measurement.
{"formula": "Ti2Co12P7", "space_group": "P-6", "property": "magnetocrystalline anisotropy and orbital moments", "method": {"name": "r²SCAN with spin–orbit coupling, in the projected form, by second variation, summed by tetrahedra, without the spins' canting", "program": "dft", "known_error": "On 20 ferromagnetic metals in our tests, given their measured structures and orders, it had the measured easy direction for 16 and the anisotropy constant within a factor of two for 10, but another order can reverse its sign. r²SCAN has no unique form for spins that can tilt. On 60 random magnets with small cells, in the DFT code but with smearing, older PAW data and coarser k-meshes, the spin–orbit part in its multicollinear form, which we trust less, differed from the projected form's by a median of 21%, and had the other sign for 6."}, "notes": ["The anisotropy field is 2K/M, the magnetic hardness is √(K/μ₀M²), and the bound on the energy product is for a coercivity as large as that field.", "The anisotropy is for 0 K, and includes the dipolar energy. We haven't tested the orbital moments against measurements.", "An element's sites are numbered as they come in the structure.", "The remaining notes are on the crystal's structure and ground state.", "r²SCAN can give a metal moments that are too large, or that the real one lacks, and can choose the wrong order."], "values": {"anisotropy_constant_MJ_per_m3": 0.5, "anisotropy_energy_meV_per_magnetic_atom": 0.24, "easy_axis": "c", "direction_is_clear_of_the_k_point_error": true, "anisotropy_field_T": 3.4, "magnetic_hardness_parameter": 2.13, "bound_on_the_energy_product_kJ_per_m3": 28, "spin_magnetisation_T": 0.37, "orbital_moments_μB": {"spins along c": {"Ti1": -0.001, "Ti2": 0.007, "Co1": 0.002, "Co2": 0.0, "Co3": 0.0, "Co4": 0.044}, "spins along a": {"Ti1": 0.005, "Ti2": 0.006, "Co1": 0.009, "Co2": 0.005, "Co3": 0.008, "Co4": 0.041}}}, "structure": {"cell": {"a": 8.781, "c": 3.477}, "sites": [["Ti", "1a", 0, 0, 0], ["Ti", "1d", "1/3", "2/3", 0.5], ["Co", "3j", 0.1038, 0.3978, 0], ["Co", "3j", 0.3902, 0.2145, 0], ["Co", "3k", 0.0526, 0.772, 0.5], ["Co", "3k", 0.5338, 0.1016, 0.5], ["P", "1e", "2/3", "1/3", 0], ["P", "3j", 0.0825, 0.6285, 0], ["P", "3k", 0.2537, 0.0428, 0.5]], "relaxed_in": "r²SCAN", "starting_structure": "a calculated one from the Materials Project"}, "ground_state": {"method": "r²SCAN", "program": "dft", "energy_above_hull_meV_per_atom": 0, "magnetic_order": "ferromagnetic"}, "notes_on_the_results": {"notes": ["Spin–orbit coupling is added to the collinear state by second variation. In r²SCAN the spin moments within atomic spheres are Ti1 0.35, Ti2 0.16, Co1 0.49, Co2 0.44, Co3 0.41, Co4 1.23, P1 −0.04 μB. The magnetic atoms are taken to be those of Co4.", "The easy axis is c. Spins at right angles to it, along a, cost 0.242 meV per magnetic atom more, so K = 0.50 MJ/m³, to within about 0.10 from the k-points and how they are summed.", "In meV per magnetic atom, the energy along a less that along c is made of +0.142 from spin–orbit coupling in second variation with smearing, +0.098 from removing the smearing and +0.002 from the dipolar fields between the atoms (without a sample's shape). Half the change in each element's spin–orbit energy is Ti +0.024, Co +0.125, P −0.003. That splits what two elements cause together equally between them, and would add up to the first part if second order were exact. The shares leave out what removing the smearing adds, so they are at best a rough guide to which element causes the anisotropy.", "Orbital moments are means over a site's atoms, projected on orthogonalised (Löwdin) atomic orbitals, in second variation, and positive where parallel to the atom's spin.", "The dipolar part is summed over the spin density of the run without spin–orbit coupling. It leaves out each atom's field on itself, taking an atom to be all the points that lie nearest to it.", "In its projected form, r²SCAN sees the spin density only along the direction that is being tested, so a tilt of the spins away from that direction has no exchange field. Symmetry lets the spins cant when they lie along some of these directions. The projected form leaves out the energy of that canting, which can exceed the whole anisotropy, and reverse its sign.", "The finest k-mesh has 7,425 points. The directions' energies are summed on it by tetrahedra, which have no smearing but converge more slowly with the k-mesh. The density, the spin and orbital moments and the elements' shares have a Gaussian smearing of 0.1 eV. The PAW data and the cutoff, of 561 eV, are the defaults of the DFT code."]}, "run_times": {"this_property": ["r²SCAN single point (21 atoms, 275 k-points, spin-polarised): 91 s on 8 vCPUs (Intel Xeon).", "NumPy and SciPy, dipolar sum over the spin density: 20 s on 8 vCPUs (Intel Xeon).", "r²SCAN single point with force-theorem magnetic anisotropy, continued from the converged state, 2 runs (21 atoms, 275 k-points, spin-polarised): 24 min (2,200-point k-mesh for the non-self-consistent bands) and 49 min (7,425-point k-mesh for the non-self-consistent bands) on 8 vCPUs (Intel Xeon).", "Together these used 9.9 vCPU-hours."]}}